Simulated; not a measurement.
{"formula": "AgSnO(PO4)", "space_group": "C2/c", "property": "spin–orbit splittings at the band edges", "method": {"name": "r²SCAN with spin–orbit coupling", "program": "dft", "known_error": "In our tests on 11 semiconductors with no atom heavier than tellurium, r²SCAN's split-off energies were typically 5% under the measured ones (in Carrier and Wei, arXiv:cond-mat/0403409), while its gaps are usually too narrow, and its spin splittings have had only one test against measurement (Sakano et al., arXiv:1205.3005)."}, "notes": ["The bands, and so the gap, were made self-consistent with spin–orbit coupling, with no atom moved.", "The crystal has an inversion, which with time reversal keeps every level twofold, so no band's spins are split.", "Coordinates of k are in the reciprocal axes of the conventional cell.", "The remaining notes are on the crystal's structure and ground state.", "r²SCAN puts Cu's and Ag's filled d levels too high, so such a compound's gap is typically 0.8 to 1.5 eV too narrow, and can close."], "values": {"r²SCAN_gap_without_the_coupling_eV": 1.95, "r²SCAN_gap_with_the_coupling_eV": 1.89, "valence_top_at": "zone-boundary point k = (0, 1, 0)", "conduction_bottom_at": "Γ", "valence_spin_splitting_meV": 0, "valence_spin_splitting_coefficient_α_eV_Å": 0, "conduction_spin_splitting_meV": 0, "conduction_spin_splitting_coefficient_α_eV_Å": 0}, "structure": {"cell": {"a": 6.944, "b": 8.795, "c": 7.253, "beta": 116.1}, "sites": [["Ag", "4e", 0, 0.3363, 0.25], ["Sn", "4a", 0, 0, 0], ["P", "4e", 0, 0.6818, 0.25], ["O", "4e", 0, 0.0827, 0.25], ["O", "8f", 0.0905, 0.2173, 0.6317], ["O", "8f", 0.1779, 0.4233, 0.9006]], "relaxed_in": "r²SCAN", "starting_structure": "a calculated one from the Alexandria database"}, "ground_state": {"method": "r²SCAN", "program": "dft", "energy_above_hull_meV_per_atom": 30, "magnetic_order": "none"}, "notes_on_the_results": {"notes": ["Without the coupling, neither edge is a threefold level that lies clear of the other bands, so no split-off energy is given."]}, "run_times": {"this_property": ["r²SCAN+SOC single point with band energies (16 atoms, 48 k-points, with a search for the band edges over many further k-points): 17 s on 16 vCPUs (AMD EPYC)."]}}